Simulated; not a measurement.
{"formula": "YCuSe2", "space_group": "P2/m", "property": "band gap", "method": {"name": "HSE06, without phonons or spin–orbit coupling, but for the values that name the coupling", "program": "dft", "known_error": "In our tests on 80 compounds of Cu or Ag, HSE06 missed the measured gap by 0.35 eV on average, and was usually too narrow."}, "notes": ["Coordinates of k are in the reciprocal axes of the conventional cell."], "structure": {"cell": {"a": 6.448, "b": 4.07, "c": 7.048, "beta": 91.22}, "sites": [["Y", "1a", 0, 0, 0], ["Y", "1f", 0, 0.5, 0.5], ["Cu", "2m", 0.3663, 0, 0.3397], ["Se", "2m", 0.2532, 0, 0.6718], ["Se", "2n", 0.2557, 0.5, 0.1711]], "relaxed_in": "r²SCAN", "starting_structure": "a calculated one from the Alexandria database"}, "values": {"band_gap_eV": 1.61, "gap_type": "indirect", "valence_top_at": "Γ", "conduction_bottom_at": "zone-boundary point k = (0.5, 0.5, −0.5)", "least_direct_gap_eV": 1.98, "least_direct_gap_at": "Γ", "band_gap_with_spin_orbit_eV": 1.55}, "ground_state": {"method": "r²SCAN", "program": "dft", "energy_above_hull_meV_per_atom": 7, "band_gap_eV": 1.04, "magnetic_order": "none"}, "notes_on_the_results": {"notes": ["The gap with spin–orbit coupling is HSE06's, less the 0.06 eV that the coupling takes from the gap in r²SCAN on this structure."]}, "run_times": {"this_property": ["HSE06 single point with band energies (8 atoms, 105 k-points, bands at 4 k-points): 24 s on 16 vCPUs (AMD EPYC).", "r²SCAN+SOC single point with band energies (8 atoms, 48 k-points, with a search for the band edges over many further k-points): 10 s on 16 vCPUs (AMD EPYC).", "Together these used 9.1 vCPU-minutes.", "Of these, the runs added for a study of the band edges with spin–orbit coupling (methods run: r²SCAN+SOC) used 2.7 vCPU-minutes.", "A calculation may also rest on runs that weren't added for it."]}}